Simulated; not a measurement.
{"formula": "MgNbRh2", "space_group": "Fm-3m", "property": "relaxed structure and formation energy", "method": {"name": "r²SCAN", "program": "dft", "known_error": "On alloys and other crystals with few anions or none in our tests, it missed measured formation enthalpies by 0.05 eV per atom and volumes by 1.5% on average. Its competing phases and elements may have used any of our builds. Put on one zero, their energies agreed within 0.13 meV per atom in nine of ten, but about one magnetic run in fifty ended in another state."}, "notes": ["A learned potential took the relaxation's first steps, and DFT finished it. No distortion of lower symmetry was looked for, except any that an order of spins or orbitals brings, so the crystal may be unstable against one.", "The hull is built from a list of measured and predicted phases of these elements, in the same method. Most of those were relaxed by a learned potential and then loosely by DFT, which in a few left the potential's cell as it was.", "In our tests the cohesive energies of 22 transition metals missed by 0.4 eV per atom on average, and a compound carries its elements' errors in proportion.", "The states at the Fermi level are averaged over about 0.1 eV.", "The formation energy is relative to hcp Mg, bcc Nb and fcc Rh.", "The relaxed crystal is itself among the listed phases, one from the Materials Project."], "caution": "Some of these results are doubtful; see the notes after them.", "values": {"formation_energy_eV_per_atom": -0.538, "energy_above_hull_meV_per_atom": 28, "cohesive_energy_eV_per_atom": 5.29, "band_gap_eV": 0.0, "states_at_fermi_level_per_eV_per_atom": 0.77, "unenhanced_sommerfeld_coefficient_mJ_per_K2_per_mol_of_atoms": 1.83, "density_g_per_cm3": 8.76, "volume_Å3_per_atom": 15.31, "magnetic_order": "none", "dimensions_of_bonding": 3, "is_polar": false, "nearest_neighbours_Å": {"Mg–Rh": 2.71, "Nb–Rh": 2.71}, "neighbours": {"Mg": "8 Rh at 2.71 Å and 6 Nb at 3.13 Å", "Nb": "8 Rh at 2.71 Å and 6 Mg at 3.13 Å", "Rh": "4 Nb at 2.71 Å, 4 Mg at 2.71 Å and 6 Rh at 3.13 Å"}, "lowest_mixture_of_other_formulas": [{"formula": "Mg2NbRh3", "space_group": "P-3m1", "share_of_atoms": 0.75, "formation_energy_eV_per_atom": -0.604, "structure_is_by_analogy": true}, {"formula": "NbRh", "space_group": "P4/mmm", "share_of_atoms": 0.25, "formation_energy_eV_per_atom": -0.452, "structure_is_from": "the Materials Project"}], "energy_above_that_mixture_meV_per_atom": 28}, "structure": {"cell": {"a": 6.258}, "sites": [["Mg", "4a", 0, 0, 0], ["Nb", "4b", 0.5, 0.5, 0.5], ["Rh", "8c", 0.25, 0.25, 0.25]], "relaxed_in": "r²SCAN", "before_relaxation": {"source": "a calculated one from the Open Quantum Materials Database", "space_group": "Fm-3m", "cell": {"a": 6.29}, "sites": [["Mg", "4a", 0, 0, 0], ["Nb", "4b", 0.5, 0.5, 0.5], ["Rh", "8c", 0.25, 0.25, 0.25]]}}, "notes_on_the_results": {"notes": ["In a separate calculation of its elastic constants at 0 K, a strain lowered the structure's energy, so it came out mechanically unstable. These values are for it undistorted.", "Another structure of this formula, one from OQMD in space group I4/mmm, lies 14 meV per atom below the crystal. That structure has a formation energy of −0.552 eV per atom and 15.3 Å³ per atom, and is listed with 4 atoms in its primitive cell. On its own mesh of k-points, that structure's gap is zero in r²SCAN.", "No lower state came from starting with parallel or opposed spins. The first, coarse run had moments, which died in the relaxation."]}, "run_times": {"relaxation_and_ground_state": ["The learned potential PET-MAD, first guess at the structure, which DFT may not use (4 atoms): 9 s on 4 vCPUs (Intel Xeon).", "r²SCAN single point, 15 runs: from 5 s (4 atoms, 8×8×8 k-mesh, light settings) to 12 s (8 atoms, 256 k-points, spin-polarised, light settings) on 4 vCPUs (AMD EPYC), summing to 2.1 min.", "r²SCAN relaxation, 3 runs (4 atoms, 4 steps): from 9 s (9×9×9 k-mesh, spin-polarised) to 12 s (15×15×15 k-mesh) on 4 vCPUs (AMD EPYC), summing to 31 s.", "r²SCAN single point with band energies (4 atoms, 9×9×9 k-mesh, bands at 132 k-points): 8 s on 4 vCPUs (AMD EPYC).", "Together these used 12 vCPU-minutes."]}}